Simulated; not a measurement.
{"formula": "BaCu2(PO4)2", "space_group": "P-1", "property": "Bader charges", "method": {"name": "r²SCAN+U (U = 3 eV on Cu), with Bader's analysis of the density", "program": "our DFT code", "known_error": "In our tests on over 100 crystals, our DFT code's and VASP's mean charges of an element differed by 0.01 e in the median, and by about 0.3 e at most, in perchlorates, where our DFT code's match a calculation with all the electrons."}, "notes": ["Sites are numbered by element in the order of the structure's list, and are given only where an element's atoms differ by 0.05 e or more.", "A Bader charge is not an oxidation state: in a salt it's usually smaller, and in an alloy it also counts how the atoms share the space.", "Our own script averages the atoms' charges, and gives any maximum of the density on a bond between two like atoms of a non-metal or metalloid to those atoms.", "The remaining notes are on the crystal's structure and ground state.", "In our tests on ten oxides and oxychlorides of divalent Cu, the gap in r²SCAN with a U missed measured ones by 0.4 eV on average, and was from 1.0 too narrow to 0.4 too wide.", "r²SCAN+U can choose the wrong magnetic order, or give one to a crystal that really has none.", "With a U, an order of the d orbitals can distort a crystal far more than it really does."], "values": {"mean_charges_e": {"Ba": 1.71, "Cu": 1.29, "P": 3.85, "O": -1.5}, "charges_of_unlike_sites_e": {"O1": -1.49, "O2": -1.49, "O3": -1.56, "O4": -1.46}, "mean_basin_volumes_Å3": {"Ba": 24.5, "Cu": 8.9, "P": 2.8, "O": 14.1}}, "structure": {"cell": {"a": 4.758, "b": 4.821, "c": 8.106, "alpha": 87.58, "beta": 75.4, "gamma": 63.53}, "sites": [["Ba", "1a", 0, 0, 0], ["Cu", "2i", 0.3281, 0.8142, 0.4903], ["P", "2i", 0.1768, 0.3987, 0.2751], ["O", "2i", 0.1442, 0.7193, 0.326], ["O", "2i", 0.1581, 0.6036, 0.668], ["O", "2i", 0.3, 0.3355, 0.0826], ["O", "2i", 0.4228, 0.135, 0.3609]], "relaxed_in": "r²SCAN+U (U = 3 eV on Cu)", "starting_structure": "a calculated one from the Open Quantum Materials Database"}, "ground_state": {"method": "r²SCAN+U", "program": "our DFT code", "energy_above_hull_meV_per_atom": 1, "magnetic_order": "antiferromagnetic"}, "notes_on_the_results": {"notes": ["The remaining notes are on the crystal's structure and ground state.", "The crystal's relaxation began in space group R-3 with 13 atoms in the primitive cell, and didn't keep that symmetry."]}, "run_times": {"this_property": ["Our DFT code, r²SCAN+U single point with Bader charges (13 atoms, 256 k-points, spin-polarised): 78 s on 16 vCPUs (AMD EPYC)."]}}